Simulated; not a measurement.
{"formula": "RbPuSe4", "space_group": "P4/nbm", "property": "relaxed structure and formation energy", "method": {"name": "r²SCAN+rVV10", "program": "dft", "known_error": "On compounds of Pa to Cm in our tests, with or without rVV10, it missed over 50 measured formation enthalpies by 0.07 to 0.08 eV per atom and 147 volumes by 2.2% on average."}, "notes": ["A learned potential took the relaxation's first steps, and DFT finished it. No distortion of lower symmetry was looked for, except any that an order of spins or orbitals brings, so the crystal may be unstable against one.", "The values with spin–orbit coupling rest on a further run, with no atom moved and the spins started along c. All the others leave it out. With Pa to Cm we haven't tested the coupling's effect on the formation energy against measurement, and it can differ much between functionals and between programs.", "The hull is built from a list of measured and predicted phases of these elements, in the same method. Most of those were relaxed by a learned potential and then loosely by DFT, which in a few left the potential's cell as it was.", "In our tests the cohesive energies of Th to Cm missed by up to 1 eV per atom.", "The density takes Pu's mass number as 244.", "The formation energy is relative to bcc Rb, distorted δ-Pu (not its usual form, antiferromagnetic in r²SCAN+rVV10, unlike the real metal) and trigonal Se.", "Our list of phases has no other structure of this formula, so none was compared.", "A partly filled 5f shell has several states in r²SCAN, and a calculation can end in one that is up to 0.1 eV per atom above the lowest, with another gap and another ranking of the magnetic orders.", "The moments on plutonium are the spins alone, without the orbital moment, which opposes the spin and is usually as large or larger. The real moments on plutonium, and their order, may be quite different, or they may vanish. With five 5f electrons plutonium's real moment is about 1 μB at most, and with six it is zero, so a larger spin here doesn't mean a larger real moment.", "Plutonium has no stable isotope, so this crystal is radioactive.", "Its band edges weren't searched for again with spin–orbit coupling, so its gap with that may be too wide. Its two gaps alone don't show whether spin–orbit coupling has inverted the bands.", "With spin–orbit coupling a gap in r²SCAN+rVV10 is usually too narrow, unless the bands are inverted, so it needn't be nearer the real one than the gap without.", "r²SCAN+rVV10 can choose the wrong magnetic order, or give one to a crystal that really has none."], "caution": "Some of these results are doubtful; see the notes after them.", "structure": {"origin_choice": 2, "cell": {"a": 6.322, "c": 8.553}, "sites": [["Rb", "2a", 0.25, 0.25, 0], ["Pu", "2b", 0.25, 0.25, 0.5], ["Se", "8m", 0.1158, 0.8842, 0.296]], "relaxed_in": "r²SCAN+rVV10", "before_relaxation": {"source": "a calculated one from the Alexandria database", "space_group": "P4/nbm", "origin_choice": 2, "cell": {"a": 6.305, "c": 8.758}, "sites": [["Rb", "2a", 0.25, 0.25, 0], ["Pu", "2b", 0.25, 0.25, 0.5], ["Se", "8m", 0.1127, 0.8873, 0.3011]]}}, "values": {"formation_energy_eV_per_atom": -1.252, "energy_above_hull_meV_per_atom": 11, "cohesive_energy_eV_per_atom": 3.81, "band_gap_eV": 0.61, "gap_is_direct": true, "least_direct_gap_eV": 0.61, "density_g_per_cm3": 6.27, "volume_Å3_per_atom": 28.49, "magnetic_order": "antiferromagnetic", "kind_of_order_is_decided_in_this_method": true, "net_moment_μB_per_formula_unit": 0.0, "formation_energy_with_spin_orbit_eV_per_atom": -1.235, "band_gap_with_spin_orbit_eV": 0.37, "dimensions_of_bonding": 3, "is_polar": false, "nearest_neighbours_Å": {"Se–Se": 2.4, "Pu–Se": 3.02, "Rb–Se": 3.53}, "neighbours": {"Rb": "8 Se at 3.53 Å", "Pu": "8 Se at 3.02 Å [PuSe₈ square antiprism]", "Se": "1 Se at 2.40 Å, 2 Pu at 3.02 Å and 2 Rb at 3.53 Å"}, "lowest_mixture_of_other_formulas": [{"formula": "RbPu2Se6", "space_group": "Immm", "share_of_atoms": 0.75, "formation_energy_eV_per_atom": -1.411, "structure_is_by_analogy": true}, {"formula": "Rb2Se5", "space_group": "P2_12_12_1", "share_of_atoms": 0.146, "formation_energy_eV_per_atom": -0.71, "structure_is_from": "the Materials Project"}, {"formula": "Rb2Se3", "space_group": "Cmc2_1", "share_of_atoms": 0.104, "formation_energy_eV_per_atom": -0.967, "structure_is_from": "the Materials Project"}], "energy_above_that_mixture_meV_per_atom": 11}, "notes_on_the_results": {"notes": ["Through its 8 Se, Pu shares edges with 4 Pu. That count leaves out Rb.", "In its magnetic order, a distortion shifts atoms by up to 0.02 Å, which is averaged out in the structure that is given.", "Its gap is called direct or indirect in the zone of the magnetic cell, which is twice as large as the crystal's primitive cell and folds its bands. r²SCAN puts the filled 5f levels of plutonium too high and the empty ones too low, so the real gap may be much wider than r²SCAN's."]}, "run_times": {"relaxation_and_ground_state": ["The learned potential PET-OMat, first guess at the structure, which DFT may not use (12 atoms): 7 s on 4 vCPUs (AMD EPYC).", "r²SCAN+rVV10 single point, 4 runs (12 atoms, spin-polarised): from 31 s (36 k-points) to 59 s (108 k-points) on 4 vCPUs (AMD EPYC), summing to 2.8 min.", "r²SCAN+rVV10 single point, 14 runs (spin-polarised): from 13 s (24 atoms, 32 k-points, light settings) to 18 min (24 atoms, 90 k-points) on 16 vCPUs, summing to 41 min.", "r²SCAN+rVV10 relaxation, 5 runs (spin-polarised): from 1.9 min (12 atoms, 64 k-points, 6 steps) to 7.9 min (24 atoms, 36 k-points, 5 steps) on 16 vCPUs, summing to 27 min.", "r²SCAN+rVV10 single point with band energies, 3 runs (24 atoms, spin-polarised): from 5.5 min (16 k-points, bands at 14 k-points) to 24 min (90 k-points, bands at 42 k-points) on 16 vCPUs, summing to 39 min.", "r²SCAN+rVV10+SOC single point with band energies (24 atoms, 16 k-points, bands at 14 k-points): 29 min on 32 vCPUs (Intel Xeon).", "Together these used 44 vCPU-hours."]}}